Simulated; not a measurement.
{"material": "amorphous Sb₂₄Si₁₁Se₃₆.₄Te₂₈.₆", "family": "chalcogenide glasses", "design": {"Ge": 0, "As": 0, "Sb": 24, "Si": 11, "Ga": 0, "chalcogens": {"Se": 56, "Te": 44}}, "nominal_atomic_percent": {"Sb": 24, "Si": 11, "Se": 36.4, "Te": 28.6}, "method": "A learned potential (a NEP fitted to r²SCAN-D3) cooled 16 melts of about 400 atoms from 1400 K at 0.5 K/ps in LAMMPS. The melts were cooled under 0.1 GPa, which was then released. The densities and neighbours are the potential's, at 300 K, over the 16 that stayed amorphous. The mean coordination counts an atom's neighbours, which lie within 1.18 times the sum of the covalent radii. The neighbours are counted in the same way. The rest are means over small cells, which the potential quenched faster. r²SCAN-D3 in the DFT code relaxed the atoms without spin, in a cell whose volume the potential had set, and HSE06 was run on the result. A gap lies between a cell's highest filled and lowest empty levels at Γ. The gap without tail states leaves about four orbitals per hundred atoms out of each band. The formation energy is from the elements' crystals, with no correction. The quench is many orders of magnitude faster than any real melt's, and the glass has no hydrogen or pores, so a deposited film may be denser or lighter. This composition may crystallise or unmix when it is really melted. In tests r²SCAN-D3 lowered the potential's resting cells by 20 to 75 meV/atom, so the potential's structures are approximate. No glass with Sb and without Ge was compared with measurements. In such selenides this potential has given Sb four Se at 2.72 Å, where measured Ge–Ga–Sb–Se glasses have three at 2.58 Å, so this network may be its artefact.", "check_against_measurements": {"summary": "This method's density was compared with 44 bulk chalcogenide glasses. It was 5% low on average and 12% low at worst, and a change between any two was off by 4.4% (root mean square). Between like glasses of one series it did no better than keeping the volume of an atom constant. The error follows the composition, for a reason that is unchecked. Ge–As–Se glasses with at most 25% Ge and at least 60% Se were 6 to 10% too light and GeS₂ 12%, while selenides with 33 to 40% Ge were within 2%, glasses with Ga within about 3%, and tellurides 0 to 5% too light. The number density is the same quantity over the known mean mass, so it has the same errors. No deposited film was compared, and nor was any gap, formation energy or coordination number.", "properties": {"density": {"bar": "met", "least_change_taken_as_resolved": "13%"}, "number density": {"bar": "met", "least_change_taken_as_resolved": "13%"}}}, "density_g_per_cm3": {"mean": 4.832, "standard_error": 0.008}, "atoms_per_nm3": {"mean": 29.831, "standard_error": 0.051}, "formation_energy_ev_per_atom": {"mean": -0.159, "standard_error": 0.003}, "each_glass_density_g_per_cm3": [4.789, 4.845, 4.823, 4.858, 4.797, 4.797, 4.843, 4.857, 4.892, 4.843, 4.806, 4.798, 4.831, 4.893, 4.828, 4.816], "small_cells": {"asked": 6, "relaxed": 6, "with_hse06": 6, "whose_relaxation_ended_early": 0, "with_crystalline_order": 0}, "run_times": ["a learned potential's quench at 0.5 K/ps in LAMMPS, 4 melts to a run, 4 runs (399 to 401 atoms): 4,521 to 5,922 s each on 4 vCPUs (AMD EPYC).", "a learned potential's quench of 6 small cells in LAMMPS (82 atoms): 234 s on 4 vCPUs (AMD EPYC).", "r²SCAN-D3 relaxation, 6 runs (77 to 83 atoms): 145 to 567 s each on 16 vCPUs (AMD EPYC, Intel Xeon).", "r²SCAN-D3 single point, 6 runs (77 to 83 atoms): 10 to 20 s each on 16 vCPUs (AMD EPYC, Intel Xeon).", "HSE06 single point, 6 runs (77 to 83 atoms): 29 to 60 s each on 16 vCPUs (AMD EPYC, Intel Xeon)."]}